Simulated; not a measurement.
{"formula": "Na2S", "space_group": "Fm-3m", "property": "point defect", "of": {"defect": "Ca on Na's site"}, "method": {"name": "HSE06 supercell at one k-point, with the atoms held where r²SCAN left them after a search in PBEsol, and corrected for its size", "program": "VASP 6.6.1, with our DFT code for the band gap and the permittivities, and pydefect 0.10.1 for the correction"}, "notes": ["Charges from +1 to −1 were calculated, in a supercell of 48 atoms whose images lie 11.3 Å apart. There, at one mean-value k-point, away from Γ, VASP relaxed ten defect structures with PBEsol, and then, with r²SCAN, the best at each charge that the defect held. A relaxation stops, often at its first step in the second functional, once it is predicted to gain under 4 meV more in the first or 8 meV in the second, and that gain is counted. One that runs out of steps may have up to 50 meV left. The size correction (after Kumagai and Oba) uses a static permittivity of 6.2.", "Only the nearest neighbours are listed, so longer bonds may be left out.", "The remaining notes are on the crystal's structure and ground state.", "The gap in r²SCAN is typically 20 to 30% too narrow, by our tests."], "caution": "Some of these results are doubtful; see the notes after them.", "structure": {"cell": {"a": 6.509}, "sites": [["Na", "8c", 0.25, 0.25, 0.25], ["S", "4a", 0, 0, 0]], "relaxed_in": "r²SCAN", "starting_structure": "a measured one from the Crystallography Open Database"}, "values": {"host_band_gap_eV": 3.53, "stable_charges": [1, 0], "transition_levels": [{"charges": "+1/0", "above_valence_band_eV": 3.42, "below_conduction_band_eV": 0.11, "kind": "shallow donor"}]}, "ground_state": {"method": "r²SCAN", "program": "our DFT code", "energy_above_hull_meV_per_atom": 0, "magnetic_order": "none"}, "notes_on_the_results": {"notes": ["VASP then ran HSE06 on two of the defect's structures and on the perfect cell, with the atoms held. Those are the states that were stable in r²SCAN or might become so, and the hybrid hasn't tested any other charge. The valence-band top is the perfect cell's highest level, moved by r²SCAN's step from its k-point to the true top, and the gap of 3.5 eV is HSE06's by our DFT code.", "As the Fermi level rises through the gap, the defect's charge goes from +1 to 0. (+1/0) is shallow: no deeper state of its electron was found, and a hydrogen-like model with a calculated band mass of 0.32 free-electron masses binds it by roughly 0.11 eV. No negative state was found to be stable in the gap.", "Counting from the valence-band top, the study from r²SCAN's energies, in the same gap, has (+1/0) shallow, about 0.11 eV from the conduction-band bottom by a hydrogen-like model.", "At a charge of +1, it has 4 S at 2.75 Å and 6 Na at 3.38 Å, where Na had 4 S at 2.82 Å and 6 Na at 3.25 Å.", "In HSE06 some of the charge is in a band at a charge of 0, so that state is left out.", "At a charge of −1 the extra electrons spread widely from each of the search's usual starting structures that settled in PBEsol, whose conduction band lies too low. So four distorted starting structures were relaxed again at a k-point where that band lies 0.99 eV higher. None gave a settled structure with those electrons localised in the gap. A DX centre isn't ruled out.", "These further numbers aren't settled. A state at a charge of 0 isn't counted, since some of the charge is in a band. If it is counted, then by HSE06's own states, at +1 and 0, (+1/0) lies 0.02 eV inside the conduction band. The energy of so spread an electron depends on the cell. At its one k-point, the perfect crystal's lowest empty level lies 0.56 eV above the conduction-band bottom, and the electron gains up to 0.12 eV by exchange with itself.", "A shallow level's depth isn't the hybrid's own, since the model takes its mass and permittivity from the study in r²SCAN. HSE06 often makes so wide a gap too narrow, by a few tenths of an eV or, in the widest, by over 2 eV, so levels may lie further from one edge or both than is given, and one just inside the true gap may be missed.", "The remaining notes are on the crystal's structure and ground state.", "Learned potentials relaxed some other structures of this formula and put them higher, and DFT didn't calculate them, so one may still be lower."], "on_the_method": {"known_error": "Twenty donors' levels were 0.13 eV from measured ones on average, but the eight deeper than 0.1 eV were 0.3 off and the worst 1.2."}}, "run_times": {"this_property": ["Our DFT code, r²SCAN single point (3 atoms, 5×5×5 k-mesh): 5 s on 4 vCPUs (AMD EPYC).", "Our DFT code, HSE06 single point with band energies (3 atoms, 4×4×4 k-mesh, bands at 1 k-point): 8 s on 16 vCPUs (AMD EPYC).", "Our DFT code, r²SCAN single point with band energies (3 atoms, 7×7×7 k-mesh, bands at 4 k-points): 5 s on 4 vCPUs (AMD EPYC).", "Our DFT code, r²SCAN DFPT Γ-point phonons, permittivity and Born charges with their ground state (3 atoms, 5×5×5 k-mesh, further k-points of its own for the field's response): 16 s on 4 vCPUs (Intel Xeon).", "pydefect, finite-size charge corrections, 10 runs: 2 to 4 s each on 4 vCPUs, summing to 30 s.", "Its runs, timed or not, include those on the perfect crystal, and the semilocal search for the defect's structures."]}}